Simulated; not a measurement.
{"reaction": "SiH3(StBu) → SiH2 + tBuSH", "what": "Reductive elimination of H–StBu from (tert-butanethiolato)silane, in the gas", "ligands": {"StBu": "tert-butanethiolato"}, "about": "Each species is calculated as one uncharged molecule in vacuum, in its lowest form found, whatever its form in a real solid, liquid or vapour. Molecules are chosen to fill series, and some have never been made.", "series": ["Reductive elimination of H–X from SiH3X, in the gas"], "method": {"program": "The DFT code, in Gaussian basis sets, with all electrons and scalar relativity (X2C).", "structures": "Shapes, conformers and spins were searched with the learned potential OrbMol-v2. The lowest few of each spin were then relaxed in PBE0-D3(BJ), which also gave the harmonic vibrations. That used x2c-TZVPPall on C and H, and the energies' basis on other atoms.", "energies": "Single points on those structures, each with a search for lower electronic states, in x2c-TZVPPall (quadruple zeta from K on) with added diffuse functions, and with no counterpoise correction. Open shells are unrestricted, and so is a singlet where that lowers it. Each species has the spin that is lowest in ωB97M-V, which is the main method. ωB97M(2) is a double hybrid.", "CCSD(T)": "On restricted Hartree–Fock orbitals, in x2c-TZVPPall, plus MP2's change on going to x2c-QZVPPall with added diffuse functions. Hf to Hg instead have cc-pwCVTZ-PP and cc-pwCVQZ-PP, with core potentials. The valence is correlated, with any shells just under it, and the rest is frozen. It isn't extrapolated to a complete basis.", "thermal_terms": "An ideal gas at 1 bar, of rigid rotors with PBE0-D3(BJ)'s unscaled harmonic vibrations. The entropy of modes under about 100 cm⁻¹ is damped by Grimme's formula. Only one conformer counts, so entropies and free energies of floppy molecules are rough. All the methods share these terms, and the spin–orbit shift.", "charges_and_bond_orders": "Intrinsic charges and spin populations come from the DFT code's own form of intrinsic atomic orbitals, and bond orders are Wiberg–Mayer indices in similar orbitals.", "spin_orbit_coupling": "Only degenerate radicals' first-order lowering is counted, from their PBE0 orbitals, or for a free atom from the DFT code's built-in PBE atom."}, "check_against_measurements": "This reaction counts as unchecked, as the check had too few cases like it. On 16 measured enthalpies of reductive elimination (of H2, CH4, SiH4 or a halogen, mostly from groups 13 and 14), ωB97M-V is off by a mean of 11 kJ/mol (3.7%), and passes the marks that were set beforehand.", "check_of_the_search": "Of 139 random reactions that were searched again, with 2.5 times the effort and other random starts, 0 of 263 species and 2 of 32 saddles came out over 4 kJ/mol lower. The largest fall in a barrier was 41 kJ/mol (13%). The reaction enthalpies moved by a mean of 0.1 kJ/mol (0.04%). That leaves out 1 whose repeat hadn't ended.", "products_less_reactants": {"enthalpy_at_298_K_kJ_per_mol": {"ωB97M-V": 270.3, "PBE0-D3(BJ)": 289.7, "r²SCAN-D4": 296.3, "ωB97M(2)": 274.9, "CCSD(T)": 272.0}, "agreement": "The 5 values agree on its sign. They span 26 kJ/mol, or 10% of ωB97M-V's.", "its_parts_kJ_per_mol": {"ωB97M-V electronic energy": 281.9, "spin–orbit shift": 0.0, "PBE0-D3(BJ) zero-point energy": -16.0, "heating to 298 K": 4.4}, "PBE0-D3(BJ)_entropy_at_298_K_J_per_mol_K": 156, "ωB97M-V_Gibbs_energy_at_1_bar_kJ_per_mol": {"298 K": 224, "500 K": 191, "700 K": 159}, "D3(BJ)_dispersion's_part_of_PBE0's_value_kJ_per_mol": 11.0}, "barrier": {"path": "One step, in the reactant's spin, in which a hydrogen moves from the centre to the ligand, which leaves. No other mechanism was searched, and one may be faster.", "search": "It's the lowest found in 24 tries with the learned potential OrbMol-v2, refined in PBE0-D3(BJ). Only the potential's own saddle, which lies close by, was followed downhill to both sides.", "check_against_measurements": "This reaction counts as unchecked, as the check had too few cases like it. A check on 9 measured activation energies (of β-hydride elimination from alkyls of B, Al and Ga, and of the decay of SiH4, Si2H6 and GeH4) missed its marks, as only 5 gave a saddle in PBE0. With ωB97M-V added for such saddles, 9 of the same cases give one, and ωB97M-V is off by a mean of 10 kJ/mol (6.3%), and most on Si2H6, whose saddle lies under its products. Its changes between like molecules are 83% off, and too few are clear for a verdict.", "notes": ["In enthalpy the saddle lies below the separate products, so parting those takes more than this barrier."], "from_the_separate_reactants_to_the_saddle_without_tunnelling": {"enthalpy_at_298_K_kJ_per_mol": {"ωB97M-V": 256.9, "PBE0-D3(BJ)": 239.8, "r²SCAN-D4": 235.0, "ωB97M(2)": 260.8, "CCSD(T)": 254.4}, "agreement": "The 5 values agree on its sign. They span 26 kJ/mol, or 10% of ωB97M-V's.", "its_parts_kJ_per_mol": {"ωB97M-V electronic energy": 267.9, "spin–orbit shift": 0.0, "PBE0-D3(BJ) zero-point energy": -11.3, "heating to 298 K": 0.3}, "PBE0-D3(BJ)_entropy_at_298_K_J_per_mol_K": 3, "ωB97M-V_Gibbs_energy_at_1_bar_kJ_per_mol": {"298 K": 256, "500 K": 256, "700 K": 255}, "D3(BJ)_dispersion's_part_of_PBE0's_value_kJ_per_mol": -0.5}, "saddle_in_PBE0-D3(BJ)": {"imaginary_wavenumber_cm⁻¹": 882, "breaking": [{"bond": "Si–H", "length_Å": 1.661, "order": 0.53}, {"bond": "Si–S", "length_Å": 2.422, "order": 0.83}], "forming": [{"bond": "S–H", "length_Å": 1.591, "order": 0.45}], "moving_hydrogen's_intrinsic_charge_e": 0.08, "centre's_intrinsic_charge_e": 0.13, "atoms_Å": "Si 0.000 0.000 0.000; H -0.245 -1.405 -0.459; H 0.670 0.876 -1.242; H -1.273 0.405 0.687; C -1.091 3.226 -3.285; C -1.140 2.562 -1.916; C -2.566 2.533 -1.388; C -0.219 3.281 -0.947; S -0.597 0.813 -2.202; H -1.719 2.698 -4.004; H -0.073 3.254 -3.673; H -1.459 4.253 -3.203; H -2.622 2.020 -0.427; H -2.927 3.556 -1.252; H -3.233 2.027 -2.087; H 0.810 3.294 -1.309; H -0.228 2.824 0.044; H -0.556 4.315 -0.839"}}, "rates": {"method": "Transition-state theory for this one path, with no tunnelling or recrossing. It's capped where the step or its reverse would outrun the collisions of hard spheres 5 Å across. It's the forward rate alone, in the high-pressure limit, so a small molecule at a reactor's pressure can be far slower, and a surface far faster. The rates aren't checked against measurements, and an error of 10 kJ/mol changes one 8-fold at 300 °C. The methods share their entropies, whose error can be tenfold too, and isn't in the spread.", "200 °C": {"log10_of_the_rate_per_s": {"ωB97M-V": -15.2, "PBE0-D3(BJ)": -13.8, "r²SCAN-D4": -14.6, "ωB97M(2)": -15.7, "CCSD(T)": -15.0}, "spread_across_methods_in_powers_of_ten": 1.8, "in_ωB97M-V": {"set_by": "the saddle", "ΔH_kJ_per_mol": 257, "log10_of_the_prefactor_of_exp(−ΔH/RT)_per_s": 13.1}}, "300 °C": {"log10_of_the_rate_per_s": {"ωB97M-V": -10.2, "PBE0-D3(BJ)": -8.6, "r²SCAN-D4": -8.9, "ωB97M(2)": -10.6, "CCSD(T)": -10.0}, "spread_across_methods_in_powers_of_ten": 1.9, "in_ωB97M-V": {"set_by": "the saddle", "ΔH_kJ_per_mol": 256, "log10_of_the_prefactor_of_exp(−ΔH/RT)_per_s": 13.2}}, "400 °C": {"log10_of_the_rate_per_s": {"ωB97M-V": -6.7, "PBE0-D3(BJ)": -5.3, "r²SCAN-D4": -5.0, "ωB97M(2)": -7.0, "CCSD(T)": -6.5}, "spread_across_methods_in_powers_of_ten": 2.0, "in_ωB97M-V": {"set_by": "the saddle", "ΔH_kJ_per_mol": 256, "log10_of_the_prefactor_of_exp(−ΔH/RT)_per_s": 13.2}}}, "species": [{"species": "SiH3(StBu)", "name": "(tert-butanethiolato)silane", "formula": "C4H12SSi", "spin": "singlet", "starts_relaxed": {"by the learned potential": 24, "by DFT, until clearly higher": 2}, "in_PBE0-D3(BJ)": {"bonds_to_the_centre": [{"ligand": "H", "count": 3, "distances_Å": {"Si–H": 1.483}, "bond_order": 0.96, "relaxed_force_constant_N_per_m": 286, "ligand's_intrinsic_charge_e": -0.1}, {"ligand": "StBu", "count": 1, "distances_Å": {"Si–S": 2.125}, "bond_order": 1.01, "relaxed_force_constant_N_per_m": 247, "ligand's_intrinsic_charge_e": -0.18}], "angles_degrees": {"H–Si–H": [108, 109, 110], "H–Si–S": [104, 112, 113]}, "centre's_charge_e": {"intrinsic": 0.55, "Bader": 2.68}, "dipole_moment_D": 1.8, "highest_filled_level_eV": -6.87, "orbital_gap_eV": 6.63, "zero_point_energy_kJ_per_mol": 390.0, "entropy_at_298_K_J_per_mol_K": 388, "strongest_harmonic_infrared_bands_[cm⁻¹,km/mol]": [[910, 238], [928, 91], [1190, 53], [2206, 179], [2235, 91]], "atoms_Å": "Si 0.000 0.000 0.000; H 0.232 -1.445 -0.241; H 1.201 0.586 0.650; H -1.151 0.177 0.925; C -0.960 3.197 -2.982; C -0.958 2.540 -1.609; C -2.365 2.520 -1.032; C 0.000 3.266 -0.680; S -0.385 0.802 -1.929; H -1.615 2.664 -3.674; H 0.044 3.222 -3.408; H -1.323 4.225 -2.893; H -2.392 2.023 -0.061; H -2.721 3.546 -0.896; H -3.053 2.002 -1.700; H 1.021 3.237 -1.064; H -0.001 2.834 0.323; H -0.305 4.312 -0.586"}}, {"species": "SiH2", "name": "silylene", "formula": "H2Si", "spin": "singlet", "spins_tried": ["singlet", "triplet"], "starts_relaxed": {"by the learned potential": 14, "by DFT, until clearly higher": 6}, "in_PBE0-D3(BJ)": {"bonds_to_the_centre": [{"ligand": "H", "count": 2, "distances_Å": {"Si–H": 1.525}, "bond_order": 0.98, "relaxed_force_constant_N_per_m": 239, "ligand's_intrinsic_charge_e": -0.12}], "angles_degrees": {"H–Si–H": [91]}, "centre's_charge_e": {"intrinsic": 0.23, "Bader": 1.36}, "dipole_moment_D": 0.16, "highest_filled_level_eV": -6.89, "orbital_gap_eV": 3.77, "zero_point_energy_kJ_per_mol": 30.5, "entropy_at_298_K_J_per_mol_K": 208, "strongest_harmonic_infrared_bands_[cm⁻¹,km/mol]": [[1009, 74], [2042, 479]], "atoms_Å": "Si 0.000 0.000 0.000; H -1.239 -0.856 0.246; H 0.580 -1.053 -0.939"}}, {"species": "tBuSH", "name": "tert-butanethiol", "formula": "C4H10S", "smiles": "CC(C)(C)S", "spin": "singlet"}], "run_times": ["search over shapes, conformers and spins, with the learned potential OrbMol-v2, 3 runs (3 to 18 atoms): 11 to 40 s each on 4 vCPUs (AMD EPYC).", "PBE0-D3(BJ) relaxations and vibrations, in the DFT code (18 atoms): 73 s on 8 vCPUs (AMD EPYC).", "single points in four functionals, with PBE0's charges and bond orders, in the DFT code, 2 runs (18 atoms): 77 to 87 s each on 8 vCPUs (AMD EPYC).", "PBE0-D3(BJ) relaxations and vibrations, in the DFT code, 2 runs (3 to 15 atoms): 23 to 80 s each on 4 vCPUs (AMD EPYC, Intel Xeon).", "single points in four functionals, with PBE0's charges and bond orders, in the DFT code, 2 runs (3 to 15 atoms): 11 to 60 s each on 4 vCPUs (AMD EPYC).", "CCSD(T) in a triple-zeta basis, and MP2 in a quadruple-zeta one, in the DFT code, 3 runs (15 to 18 atoms): 43 to 171 s each on 16 vCPUs (AMD EPYC).", "CCSD(T) in a triple-zeta basis, and MP2 in a quadruple-zeta one, in the DFT code (3 atoms): 5 s on 4 vCPUs (AMD EPYC).", "search for the saddle point, with the learned potential OrbMol-v2 (18 atoms): 255 s on 4 vCPUs (AMD EPYC).", "PBE0-D3(BJ) saddle search and vibrations, in the DFT code (18 atoms): 75 s on 8 vCPUs (AMD EPYC)."]}